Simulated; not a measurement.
{"formula": "Na2LaSbS4", "space_group": "Imma", "property": "Bader charges", "method": {"name": "r²SCAN, with Bader's analysis of the density", "program": "our DFT code", "known_error": "In our tests on over 100 crystals, our DFT code's and VASP's mean charges of an element differed by 0.01 e in the median, and by about 0.3 e at most, in perchlorates, where our DFT code's match a calculation with all the electrons."}, "notes": ["Sites are numbered by element in the order of the structure's list, and are given only where an element's atoms differ by 0.05 e or more.", "A Bader charge is not an oxidation state: in a salt it's usually smaller, and in an alloy it also counts how the atoms share the space.", "Our own script averages the atoms' charges, and gives any maximum of the density on a bond between two like atoms of a non-metal or metalloid to those atoms.", "The values leave out spin–orbit coupling.", "The remaining notes are on the crystal's structure and ground state.", "The gap in r²SCAN is typically 20 to 30% too narrow, by our tests."], "values": {"mean_charges_e": {"Na": 0.87, "La": 1.9, "Sb": 1.29, "S": -1.23}, "charges_of_unlike_sites_e": {"S1": -1.18, "S2": -1.28}, "mean_basin_volumes_Å3": {"Na": 9.7, "La": 20.9, "Sb": 20.6, "S": 33.2}}, "structure": {"cell": {"a": 8.036, "b": 8.335, "c": 11.568}, "sites": [["Na", "4a", 0, 0, 0], ["Na", "4c", 0.25, 0.25, 0.25], ["La", "4b", 0, 0, 0.5], ["Sb", "4d", 0.25, 0.25, 0.75], ["S", "8h", 0, 0.0169, 0.7488], ["S", "8i", 0.2462, 0.25, 0.5096]], "relaxed_in": "r²SCAN", "starting_structure": "a calculated one from the Alexandria database"}, "ground_state": {"method": "r²SCAN", "program": "our DFT code", "energy_above_hull_meV_per_atom": 35, "magnetic_order": "none"}, "run_times": {"this_property": ["Our DFT code, r²SCAN single point with Bader charges (16 atoms, 5×5×5 k-mesh): 27 s on 4 vCPUs (Intel Xeon)."]}}